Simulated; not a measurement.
{"formula": "Tl2ZrBr4Cl2", "space_group": "C2/m", "property": "orbital make-up of the electronic states", "method": {"name": "r²SCAN+rVV10, with Löwdin's projections of the states", "program": "our DFT code", "known_error": "In our tests on 61 crystals, our DFT code and VASP agreed within 0.05 eV on a centre and 1 point on a share nine times in ten, but another choice of orbitals often changes a share by 10 to 60% of itself, and typically moves a centre by 0.1 eV, or by 0.3 for an early metal's d and 0.7 for a metal's p."}, "notes": ["Our DFT code projects the states on free atoms' orbitals, made orthogonal by Löwdin's method, and our own script averages over energy, so counts and shares are approximate.", "A shell's centre is the mean energy of the middle 80% of its filled states, over all its element's atoms, and its marks are the means around their 10% and 90% points. Its count includes its share of the bonds, so a formally empty shell has one too.", "Energies are from the valence-band top, and states are counted down to −17 eV. A shell may have gaps between its marks, so its centre is a mean and needn't be a level. Weight in a distant band can pull a mark far out, and the centre too.", "The shares of the highest filled and the lowest empty state are means over any states that are degenerate with them. Those within 0.3 eV can differ, since a flatter band nearby can outweigh that state.", "The rest of the states lies in shells that aren't named, such as most elements' outer s, or in no orbital, as between the atoms. Most metals' empty p shells aren't projected on, so their neighbours' counts and shares take in part of that weight.", "These states are calculated without spin–orbit coupling, which would split Br 4p and Tl 6p.", "The remaining notes are on the crystal's structure and ground state.", "The gap of a halide in r²SCAN+rVV10 is typically 25 to 35% too narrow, by our tests."], "structure": {"cell": {"a": 12.209, "b": 7.398, "c": 7.557, "beta": 127.58}, "sites": [["Tl", "4i", 0.2472, 0, 0.7317], ["Zr", "2a", 0, 0, 0], ["Br", "8j", 0.034, 0.2502, 0.789], ["Cl", "4i", 0.2486, 0, 0.3045]], "relaxed_in": "r²SCAN+rVV10", "starting_structure": "a calculated one from the Alexandria database"}, "values": {"filled_shells": {"Tl 6s": {"electrons_per_atom": 2.0, "centre_eV": -3.1, "lower_mark_eV": -4.2, "upper_mark_eV": -0.5}, "Tl 6p": {"electrons_per_atom": 0.7, "centre_eV": null, "lower_mark_eV": null, "upper_mark_eV": -0.8}, "Zr 4d": {"electrons_per_atom": 2.5, "centre_eV": null, "lower_mark_eV": null, "upper_mark_eV": -1.3}, "Br 4p": {"electrons_per_atom": 5.3, "centre_eV": -1.35, "lower_mark_eV": -3.0, "upper_mark_eV": -0.3}, "Cl 3p": {"electrons_per_atom": 5.4, "centre_eV": -1.88, "lower_mark_eV": -3.3, "upper_mark_eV": -0.5}}, "shares_within_0.3_eV_of_the_valence_band_top_percent": {"Br 4p": 72, "Cl 3p": 15, "Tl 6s": 11, "Tl 6p": 1, "Zr 4d": 1, "the rest": 1}, "shares_within_0.3_eV_of_the_conduction_band_bottom_percent": {"Zr 4d": 78, "Br 4p": 10, "Tl 6p": 8, "Cl 3p": 1, "the rest": 2}, "shares_of_the_highest_filled_state_percent": {"Br 4p": 74, "Tl 6s": 19, "Cl 3p": 7}, "shares_of_the_lowest_empty_state_percent": {"Zr 4d": 83, "Tl 6p": 9, "Br 4p": 6, "the rest": 2}}, "ground_state": {"method": "r²SCAN+rVV10", "program": "our DFT code", "energy_above_hull_meV_per_atom": 0, "magnetic_order": "none"}, "notes_on_the_results": {"notes": ["Part of Tl 6p lies far down, among the s bands, which pull its lower mark down to −13.9 eV, and can pull its centre too, which comes out at −4.29 eV, so neither is given as a value.", "Part of Zr 4d lies far down, among the s bands, which pull its lower mark down to −10.7 eV, and can pull its centre too, which comes out at −2.97 eV, so neither is given as a value."]}, "run_times": {"this_property": ["Our DFT code, r²SCAN+rVV10 single point with density of states (9 atoms, 5×5×5 k-mesh, 11×11×11 k-mesh for the density of states): 18 s on 16 vCPUs (AMD EPYC)."]}}